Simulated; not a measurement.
{"formula": "USbAs", "space_group": "P4/nmm", "property": "band gap", "method": {"name": "HSE06, without phonons or spin–orbit coupling", "program": "dft", "known_error": "In our tests HSE06 closed several narrow gaps, of up to 0.3 eV, and an optical one of 0.75 eV. A zero can also be false where the real crystal has a lower symmetry."}, "notes": ["The run keeps the crystal's symmetry, so it could miss a gap that needs orbitals or charges to order.", "The remaining notes are on the crystal's structure and ground state.", "A partly filled 5f shell has several states in r²SCAN, and a calculation can end in one that is up to 0.1 eV per atom above the lowest, with another gap and another ranking of the magnetic orders. In our tests, r²SCAN's volumes for metals with moments on uranium ran from 4% too small to 7% too large.", "DFT can miss strong correlation in the 5f bands of uranium, so the real states at the Fermi level may be quite different.", "r²SCAN can give a metal moments that are too large, or that the real one lacks, and can choose the wrong order."], "caution": "The crystal's structure or ground state is in some doubt; see the notes after the results.", "values": {"band_gap_eV": 0.0}, "structure": {"origin_choice": 2, "cell": {"a": 4.16, "c": 8.615}, "sites": [["U", "2c", 0.25, 0.25, 0.3025], ["Sb", "2a", 0.75, 0.25, 0], ["As", "2c", 0.25, 0.25, 0.6398]], "relaxed_in": "r²SCAN", "starting_structure": "a measured one from the Crystallography Open Database"}, "ground_state": {"method": "r²SCAN", "program": "dft", "energy_above_hull_meV_per_atom": 23, "band_gap_eV": 0.0, "band_gap_with_spin_orbit_eV": 0.0, "magnetic_order": "antiferromagnetic"}, "notes_on_the_results": {"notes": ["The valence and conduction bands overlap, by at least 0.55 eV.", "The remaining notes are on the crystal's structure and ground state.", "The ground state's moments on uranium are the spins alone, without the orbital moments that spin–orbit coupling brings. The real moments on uranium, and their order, may be quite different, and in many such metals they vanish.", "In its magnetic order, a distortion strains the crystal by up to 0.8% and shifts atoms by up to 0.05 Å, which is averaged out in the structure that is given."]}, "run_times": {"this_property": ["HSE06 single point with band energies (12 atoms, 72 k-points, bands at 14 k-points, spin-polarised): 31 min on 16 vCPUs (AMD EPYC).", "HSE06 single point with band energies, 2 runs (12 atoms, 72 k-points, bands at 14 k-points, spin-polarised): 17 to 75 min each on 32 vCPUs (AMD EPYC).", "PBEsol+U single point, 3 runs (12 atoms, 8 k-points, spin-polarised): 20 to 39 s each on 4 vCPUs (AMD EPYC), summing to 82 s.", "PBEsol+U search for the lowest filling of the orbitals (12 atoms, 8 k-points, spin-polarised, light settings): 2.1 min on 4 vCPUs (AMD EPYC).", "HSE06 single point with band energies, with its SCF unconverged, 2 runs (12 atoms, 72 k-points, bands at 14 k-points, spin-polarised): 2.7 to 5.1 min each on 32 vCPUs (AMD EPYC).", "Together these used 62 vCPU-hours."]}}